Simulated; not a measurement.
{"formula": "InCl5", "space_group": "P2/m", "property": "effective masses", "method": {"name": "r²SCAN+rVV10 without spin–orbit coupling or phonons, as the bare bands' conductivity masses, averaged over each edge's carriers at 300 K", "program": "The DFT code and BoltzTraP2 26.3.1", "known_error": "We have no test on bands as narrow as its holes', whose masses depend strongly on the functional, and whose real carriers often hop as small polarons, while in our tests the electrons' masses of 12 semiconductors were 8% off HSE06's."}, "notes": ["The layers lie in the ab plane.", "A carrier's mass is the harmonic mean over directions.", "The distance to the next band is the least at one k-point, among the states within 0.1 eV of the edge.", "Spin–orbit coupling on its heavy atoms can change the masses markedly.", "Coordinates of k are in the reciprocal axes of the conventional cell.", "The remaining notes are on the crystal's structure and ground state.", "The gap of a halide in r²SCAN+rVV10 is typically 25 to 35% too narrow, by our tests."], "caution": "Some of these results are doubtful; see the notes after them.", "structure": {"cell": {"a": 3.684, "b": 5.137, "c": 8.706, "beta": 93.8}, "sites": [["In", "1a", 0, 0, 0], ["Cl", "1b", 0, 0.5, 0], ["Cl", "2m", 0.4707, 0, 0.8025], ["Cl", "2n", 0.0726, 0.5, 0.3916]], "relaxed_in": "r²SCAN+rVV10", "starting_structure": "a calculated one from the Alexandria database"}, "values": {"electron_mass_mₑ": 0.74, "electron_masses_by_direction_mₑ": {"along b": 0.5, "along a": 0.51, "normal to the ab plane": 13}, "electron_mass_within_layers_mₑ": 0.5, "electron_density_of_states_mass_mₑ": 1.2, "effective_density_of_conduction_states_at_300_K_per_cm3": 3.2e+19, "conduction_bottom_at": "Γ", "distance_to_the_next_conduction_band_eV": 0.7, "hole_mass_mₑ": 12, "hole_masses_by_direction_mₑ": {"at 20° from a": 6.2, "at 20° from the normal to the ab plane": 13, "along b": 44}, "hole_mass_within_layers_mₑ": 12, "hole_density_of_states_mass_mₑ": 17, "effective_density_of_valence_states_at_300_K_per_cm3": 1.7e+21, "valence_top_at": "zone-boundary point k = (0, 0.5, 0.5)", "distance_to_the_next_valence_band_eV": 0.0}, "ground_state": {"method": "r²SCAN+rVV10", "program": "dft", "energy_above_hull_meV_per_atom": 74, "magnetic_order": "none"}, "notes_on_the_results": {"notes": ["HSE06 puts the valence top at zone-boundary point k = (0, 0, 0.5), so the holes' masses may differ from these.", "The remaining notes are on the crystal's structure and ground state.", "The crystal's relaxation began in space group Pm with 6 atoms in the primitive cell, and ended within 0.03 Å of the higher symmetry of space group P2/m."]}, "run_times": {"this_property": ["r²SCAN+rVV10 single point with band energies (6 atoms, 60 k-points, bands at 98 k-points): 17 s on 4 vCPUs (Intel Xeon).", "r²SCAN+rVV10 single point with band energies, 4 runs (6 atoms, 60 k-points): from 10 s (bands at 289 k-points) to 11 s (bands at 320 k-points) on 16 vCPUs (Intel Xeon), summing to 42 s.", "BoltzTraP2, band interpolation and Boltzmann transport (6 atoms, 3 bands, 614 irreducible k-points): 6 s on 4 vCPUs (AMD EPYC).", "Together these used 13 vCPU-minutes."]}}